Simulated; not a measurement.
{"formula": "Pt4Ag7", "space_group": "Cm", "property": "relaxed structure and formation energy", "method": {"name": "r²SCAN", "program": "our DFT code", "known_error": "On alloys and other crystals with few anions or none in our tests, it missed measured formation enthalpies by 0.05 eV per atom and volumes by 1.5% on average. Its competing phases and elements may have used any of our builds. Put on one zero, their energies agreed within 0.13 meV per atom in nine of ten, but about one magnetic run in fifty ended in another state."}, "notes": ["A learned potential took the relaxation's first steps, and DFT finished it. No distortion of lower symmetry was looked for, except any that an order of spins or orbitals brings, so the crystal may be unstable against one.", "The values with spin–orbit coupling rest on a further run, with no atom moved. All the others leave it out. In our tests on six compounds, our DFT code and VASP differed by 0.01 eV per atom on average in the coupling's effect on the formation energy.", "The hull is built from a list of measured and predicted phases of these elements, in the same method. Most of those were relaxed by a learned potential and then loosely by DFT, which in a few left the potential's cell as it was.", "In our tests the cohesive energies of 22 transition metals missed by 0.4 eV per atom on average, and a compound carries its elements' errors in proportion.", "The states at the Fermi level are averaged over about 0.1 eV.", "A label such as Pt1 counts that element's sites, in the structure's order.", "The formation energy is relative to fcc Pt and fcc Ag.", "Our list of phases has no other structure of this formula, so none was compared."], "structure": {"cell": {"a": 12.537, "b": 2.82, "c": 11.822, "beta": 120.39}, "sites": [["Pt", "2a", 0, 0, 0], ["Pt", "2a", 0.0861, 0, 0.6357], ["Pt", "2a", 0.1752, 0, 0.2727], ["Pt", "2a", 0.7175, 0, 0.0966], ["Ag", "2a", 0.2723, 0, 0.9181], ["Ag", "2a", 0.3608, 0, 0.5472], ["Ag", "2a", 0.448, 0, 0.1812], ["Ag", "2a", 0.5422, 0, 0.8176], ["Ag", "2a", 0.6325, 0, 0.4551], ["Ag", "2a", 0.8113, 0, 0.7321], ["Ag", "2a", 0.9021, 0, 0.3636]], "relaxed_in": "r²SCAN", "before_relaxation": {"source": "a calculated one from the Alexandria database", "space_group": "Cm", "cell": {"a": 12.775, "b": 2.834, "c": 11.961, "beta": 120.93}, "sites": [["Pt", "2a", 0, 0, 0], ["Pt", "2a", 0.0857, 0, 0.6349], ["Pt", "2a", 0.1748, 0, 0.2708], ["Pt", "2a", 0.7172, 0, 0.0949], ["Ag", "2a", 0.2718, 0, 0.9163], ["Ag", "2a", 0.3604, 0, 0.5458], ["Ag", "2a", 0.4476, 0, 0.1801], ["Ag", "2a", 0.5418, 0, 0.8171], ["Ag", "2a", 0.632, 0, 0.4537], ["Ag", "2a", 0.811, 0, 0.7308], ["Ag", "2a", 0.9014, 0, 0.3624]]}}, "values": {"formation_energy_eV_per_atom": -0.025, "energy_above_hull_meV_per_atom": 36, "cohesive_energy_eV_per_atom": 3.92, "band_gap_eV": 0.0, "states_at_fermi_level_per_eV_per_atom": 0.38, "unenhanced_sommerfeld_coefficient_mJ_per_K2_per_mol_of_atoms": 0.91, "density_g_per_cm3": 14.14, "volume_Å3_per_atom": 16.39, "magnetic_order": "none", "formation_energy_with_spin_orbit_eV_per_atom": -0.012, "band_gap_with_spin_orbit_eV": 0.0, "states_at_fermi_level_with_spin_orbit_per_eV_per_atom": 0.43, "dimensions_of_bonding": 3, "is_polar": true, "nearest_neighbours_Å": {"Pt–Pt": 2.75, "Ag–Ag": 2.76}, "neighbours": {"Pt1 and Pt3": "5 Pt at 2.75 to 2.84 Å and 7 Ag at 2.84 to 2.90 Å [cuboctahedron]", "Pt2": "2 Pt at 2.82 Å and 10 Ag at 2.83 to 2.95 Å [cuboctahedron]", "Pt4": "6 Pt (2 at 2.75, 2 at 2.78 and 2 at 2.82 Å) and 6 Ag (1 at 2.82, 3 at 2.89 and 2 at 2.90 Å) [cuboctahedron]", "Ag1 and Ag4": "7 Ag at 2.76 to 2.90 Å and 5 Pt at 2.84 to 2.95 Å [cuboctahedron]", "Ag2 and Ag6": "9 Ag at 2.82 to 2.92 Å and 3 Pt at 2.83 to 2.88 Å [cuboctahedron]", "Ag3": "6 Ag (1 at 2.76, 2 at 2.82 and 3 at 2.87 Å) and 6 Pt (2 at 2.86 and 4 at 2.90 Å) [cuboctahedron]", "Ag5 and Ag7": "8 Ag at 2.82 to 2.89 Å and 4 Pt at 2.82 to 2.86 Å [cuboctahedron]"}, "lowest_mixture_of_other_formulas": [{"formula": "PtAg2", "space_group": "P-3m1", "share_of_atoms": 0.818, "formation_energy_eV_per_atom": -0.057, "structure_is_from": "Alexandria"}, {"formula": "PtAg", "space_group": "R-3m", "share_of_atoms": 0.182, "formation_energy_eV_per_atom": -0.082, "structure_is_from": "the Materials Project"}], "energy_above_that_mixture_meV_per_atom": 36}, "notes_on_the_results": {"notes": ["The relaxed crystal is itself among the listed phases, one from Alexandria.", "No lower state came from starting with parallel or opposed spins."]}, "run_times": {"relaxation_and_ground_state": ["The learned potential PET-MAD, first guess at the structure, which DFT may not use (11 atoms): 11 s on 4 vCPUs (AMD EPYC).", "Our DFT code, r²SCAN single point, 4 runs (11 atoms): from 24 s (54 k-points, spin-polarised) to 29 s (300 k-points, light settings) on 4 vCPUs (AMD EPYC), summing to 1.7 min.", "Our DFT code, r²SCAN single point, 9 runs: from 12 s (11 atoms, 225 k-points, spin-polarised, light settings) to 62 s (22 atoms, 150 k-points, spin-polarised, light settings) on 16 vCPUs (AMD EPYC), summing to 3.8 min.", "Our DFT code, r²SCAN relaxation, 2 runs (11 atoms): 17 s (225 k-points, 5 steps) and 40 s (576 k-points, 4 steps) on 16 vCPUs (AMD EPYC).", "Our DFT code, r²SCAN single point with band energies (11 atoms, 300 k-points, bands at 333 k-points): 35 s on 16 vCPUs (AMD EPYC).", "Our DFT code, r²SCAN single point with density of states (11 atoms, 135 k-points, 1,080-point k-mesh for the density of states): 19 s on 16 vCPUs (AMD EPYC).", "Our DFT code, r²SCAN+SOC single point with density of states (11 atoms, 135 k-points, 1,080-point k-mesh for the density of states): 92 s on 16 vCPUs (AMD EPYC).", "Together these used 2.0 vCPU-hours."]}}